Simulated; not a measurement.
{"formula": "SrNi2Sn", "space_group": "P6_3/mmc", "property": "electric field gradients and quadrupole couplings", "method": {"name": "r²SCAN", "program": "our DFT code", "known_error": "In our tests on 74 crystals, 83 quadrupole couplings of various elements lay typically 10% from the measured ones, and within 25% four times in five, though small ones can be far off."}, "notes": ["The gradients are for atoms at rest. Vzz is the tensor's principal value of largest size. A coupling is the size of eQVzz/h, for the isotope's tabulated quadrupole moment Q (Stone, IAEA, INDC(NDS)-0833, 2021).", "Spin–orbit coupling is left out, which can move the gradients at and beside Sn. In our tests it moved some heavy elements' by next to nothing, and Bi's in Bi₂Se₃ by over half.", "The gradient at Ni is less sure than the known error says. In our repeats of gradients over 0.3 × 10²¹ V/m² that passed our other checks, our DFT code's and VASP's sizes differed by over a quarter at 17 of 48 sites of Ni and 12 of 44 of Ir, against 4% of all others."], "caution": "Some of these results are doubtful; see the notes after them.", "values": {"sites": {"Sr": {"Vzz_1e21_V_per_m2": -8.3, "asymmetry": 0.0, "isotope": "87Sr", "quadrupole_coupling_size_MHz": 61.2, "highest_NQR_line_MHz": 10.2}, "Ni": {"Vzz_1e21_V_per_m2": 3.18, "asymmetry": 0.0, "Vzz_axis": "along c", "isotope": "61Ni", "quadrupole_coupling_size_MHz": 12.5, "highest_NQR_line_MHz": 6.23}, "Sn": {"Vzz_1e21_V_per_m2": 21.7, "asymmetry": 0.0}}}, "structure": {"cell": {"a": 4.347, "c": 10.535}, "sites": [["Sr", "2c", "1/3", "2/3", 0.25], ["Ni", "4f", "1/3", "2/3", 0.5308], ["Sn", "2a", 0, 0, 0]], "relaxed_in": "r²SCAN", "starting_structure": "a calculated one from the Alexandria database"}, "ground_state": {"method": "r²SCAN", "program": "our DFT code", "energy_above_hull_meV_per_atom": 77, "magnetic_order": "none"}, "notes_on_the_results": {"notes": ["By Löwdin's projections, Ni's d orbitals hold 8.97 electrons, and dxy + dx²−y² − (dxz + dyz)/2 − dz² is −0.15, with z along the axis of Vzz. These counts move charge from anions to cations, so they compare only between sites with like neighbours, and to about 0.03 electron. A positive imbalance makes Vzz more positive, but uneven p orbitals, which aren't counted, often outweigh it.", "At Sr and Sn, a coarser mesh of k-points may change the gradient by up to a quarter, or by 0.04 × 10²¹ V/m² where it is small."]}, "run_times": {"this_property": ["Our DFT code, r²SCAN single point with electric field gradients (8 atoms, 2,888 k-points): 17 s on 16 vCPUs (Intel Xeon).", "Our DFT code, r²SCAN single point with electric field gradients (8 atoms, 1,350 k-points): 29 s on 4 vCPUs (Intel Xeon).", "Our DFT code, r²SCAN single point (8 atoms, 720 k-points): 21 s on 4 vCPUs (Intel Xeon).", "Together these used 7.9 vCPU-minutes."]}}